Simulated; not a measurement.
{"formula": "HfTi2Nb", "space_group": "P2_1/m", "property": "magnetic ground state among collinear orders", "method": {"name": "r²SCAN", "program": "dft", "known_error": "On metals with no moment on V to Ni or in an f shell in our tests, it told rightly whether a magnet has a net moment or is an antiferromagnet in 4 of 7, gave moments to 7 of 18 that have no magnetic order, and made weak magnets' moments several times too large. Its competing phases and elements may have used any of our builds. Put on one zero, their energies agreed within 0.13 meV per atom in nine of ten, but about one magnetic run in fifty ended in another state."}, "notes": ["The values leave out spin–orbit coupling."], "values": {"magnetic_order": "none", "kind_of_order_is_decided_in_this_method": true, "net_moment_μB_per_formula_unit": 0.0}, "structure": {"cell": {"a": 5.514, "b": 4.587, "c": 5.985, "beta": 97.82}, "sites": [["Hf", "2e", 0.1431, 0.25, 0.205], ["Ti", "2e", 0.6406, 0.25, 1.0029], ["Ti", "2e", 0.6567, 0.25, 0.4904], ["Nb", "2e", 0.1696, 0.25, 0.7095]], "relaxed_in": "r²SCAN", "starting_structure": "a calculated one from the Alexandria database"}, "ground_state": {"method": "r²SCAN", "program": "dft", "energy_above_hull_meV_per_atom": 88}, "notes_on_the_results": {"notes": ["No lower state came from starting with parallel or opposed spins. The first, coarse run had moments, which died in the relaxation."]}}